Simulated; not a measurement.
{"series": "cyclo[C(CHC)CCCHCH]* → CCHCHC(C)CHC*, on the clean faces of conductors", "what_changes": "the face", "about": "These values are gathered from the members' own records, and the series may have further members that aren't given here. A pair of members is compared in the methods that have both. The methods disagree on it if two put it in opposite orders, each by more than any stated margin, and it's otherwise too close to tell if one is within that margin. Signs are counted likewise. A percentage is null where the mean size is within the margin. Agreement between methods doesn't show that they're right.", "quantities": [{"quantity": "the reaction's energy, in eV", "methods_and_checks": ["Plane-wave PAW DFT. rev-vdW-DF2 made the structures and vibrations, from starts that learned potentials proposed, and r²SCAN+rVV10, optB88-vdW and RPBE are single points on those structures. optB88-vdW is close kin to rev-vdW-DF2, so their agreement shows little, and RPBE has no dispersion, so it binds large fragments too weakly. A star marks what is adsorbed. Each fragment is alone in its cell on a clean face, where a film that grows is crowded and rough. Energies are electronic, with no zero-point energy unless they say so. Against 9 binding energies of H, O and small molecules on Ru, Rh and Ir, derived from measurements, the mean absolute error was 0.33 eV (29% of the mean size) in rev-vdW-DF2, 0.49 (43%) in r²SCAN+rVV10, 0.33 (29%) in optB88-vdW and 0.29 (25%) in RPBE. In rev-vdW-DF2, all of them were too strong. RPBE's error is mostly that of NH₃ and two alkanes, which it binds too weakly or not at all. In rev-vdW-DF2, 7 differences between them of over 0.2 eV (0.61 on average) were 25% off, and 100% had the right sign. So rev-vdW-DF2 missed our pass mark (0.2 eV and 25%, with differences under 50% off and 85% right in sign). Trends between faces are barely tested. No measured case had a halogen, a precursor or a large ligand, or was on Mo or a compound."], "members": [{"member": "Ir(111)", "rev-vdW-DF2": -0.96, "r²SCAN+rVV10": -1.16, "optB88-vdW": -0.8, "RPBE": -0.69}, {"member": "Rh(211)", "rev-vdW-DF2": -0.38, "r²SCAN+rVV10": -0.46, "optB88-vdW": -0.39, "RPBE": -0.37}, {"member": "Ru(0001)", "rev-vdW-DF2": -0.88, "r²SCAN+rVV10": -0.9, "optB88-vdW": -0.82, "RPBE": -0.79}], "agreement": {"margin": 0.05, "all methods but RPBE": {"on_each_member's_sign": {"agree": 3, "disagree": 0}, "on_each_pair's_order": {"agree": 2, "disagree": 0, "too_close_to_tell": 1}}, "all methods": {"on_each_member's_sign": {"agree": 3, "disagree": 0}, "on_each_pair's_order": {"agree": 2, "disagree": 1}}, "r²SCAN+rVV10 against rev-vdW-DF2": {"on_each_member's_sign": {"agree": 3, "disagree": 0}, "on_each_pair's_order": {"agree": 3, "disagree": 0}, "mean_difference": -0.1, "mean_absolute_difference_as_percent_of_the_mean_size": 13.5, "mean_absolute_difference_in_changes_between_members_as_percent_of_their_mean_size": 31.0}, "optB88-vdW against rev-vdW-DF2": {"on_each_member's_sign": {"agree": 3, "disagree": 0}, "on_each_pair's_order": {"agree": 2, "disagree": 0, "too_close_to_tell": 1}, "mean_difference": 0.07, "mean_absolute_difference_as_percent_of_the_mean_size": 10.4, "mean_absolute_difference_in_changes_between_members_as_percent_of_their_mean_size": 29.3}, "RPBE against rev-vdW-DF2": {"on_each_member's_sign": {"agree": 3, "disagree": 0}, "on_each_pair's_order": {"agree": 2, "disagree": 1}, "mean_difference": 0.123, "mean_absolute_difference_as_percent_of_the_mean_size": 16.7, "mean_absolute_difference_in_changes_between_members_as_percent_of_their_mean_size": 44.8}}}, {"quantity": "the barrier, as the rise from the reactants to the highest of them, the top and the products, in eV", "methods_and_checks": ["Plane-wave PAW DFT. rev-vdW-DF2 made the structures and vibrations, from starts that learned potentials proposed, and r²SCAN+rVV10, optB88-vdW and RPBE are single points on those structures. optB88-vdW is close kin to rev-vdW-DF2, so their agreement shows little, and RPBE has no dispersion, so it binds large fragments too weakly. A star marks what is adsorbed. Each fragment is alone in its cell on a clean face, where a film that grows is crowded and rough. Energies are electronic, with no zero-point energy unless they say so. Against 15 barriers of small molecules on Ru, Rh, Ir and NiAl, derived from measurements (three are those of functionals that match molecular beams, one of them RPBE), the mean absolute error was 0.41 eV (46% of the mean size) in rev-vdW-DF2, 0.50 (55%) in r²SCAN+rVV10, 0.35 (39%) in optB88-vdW and 0.16 (18%) in RPBE. On average rev-vdW-DF2 put the 7 from the gas 0.56 eV (77%) too low, the 5 splittings on the surface 0.29 eV (31%) too low and the 3 recombinations 0.28 eV (22%) too high. In rev-vdW-DF2, 29 differences between them of over 0.2 eV (0.87 on average) were 58% off, and 86% had the right sign. So rev-vdW-DF2 missed our pass mark (0.2 eV and 25%, with differences under 50% off and 85% right in sign). RPBE met it. Trends between faces are barely tested. No measured case had a halogen, a precursor or a large ligand, or was on Mo or a silicide."], "members": [{"member": "Ir(111)", "note": "On a rigid slab the saddle has no imaginary mode, so its lowest one is left out of the rates.", "rev-vdW-DF2": 0.18, "r²SCAN+rVV10": 0.16, "optB88-vdW": 0.26, "RPBE": 0.26}, {"member": "Rh(211)", "rev-vdW-DF2": 0.5, "r²SCAN+rVV10": 0.55, "optB88-vdW": 0.56, "RPBE": 0.55}, {"member": "Ru(0001)", "rev-vdW-DF2": 0.46, "r²SCAN+rVV10": 0.62, "optB88-vdW": 0.35, "RPBE": 0.17}], "agreement": {"margin": 0.05, "all methods but RPBE": {"on_each_member's_sign": {"agree": 3, "disagree": 0}, "on_each_pair's_order": {"agree": 2, "disagree": 1}}, "all methods": {"on_each_member's_sign": {"agree": 3, "disagree": 0}, "on_each_pair's_order": {"agree": 1, "disagree": 2}}, "r²SCAN+rVV10 against rev-vdW-DF2": {"on_each_member's_sign": {"agree": 3, "disagree": 0}, "on_each_pair's_order": {"agree": 2, "disagree": 0, "too_close_to_tell": 1}, "mean_difference": 0.0633, "mean_absolute_difference_as_percent_of_the_mean_size": 20.2, "mean_absolute_difference_in_changes_between_members_as_percent_of_their_mean_size": 56.2}, "optB88-vdW against rev-vdW-DF2": {"on_each_member's_sign": {"agree": 3, "disagree": 0}, "on_each_pair's_order": {"agree": 2, "disagree": 0, "too_close_to_tell": 1}, "mean_difference": 0.01, "mean_absolute_difference_as_percent_of_the_mean_size": 21.9, "mean_absolute_difference_in_changes_between_members_as_percent_of_their_mean_size": 59.4}, "RPBE against rev-vdW-DF2": {"on_each_member's_sign": {"agree": 3, "disagree": 0}, "on_each_pair's_order": {"agree": 1, "disagree": 1, "too_close_to_tell": 1}, "mean_difference": -0.0533, "mean_absolute_difference_as_percent_of_the_mean_size": 36.8, "mean_absolute_difference_in_changes_between_members_as_percent_of_their_mean_size": 115.6}}}]}